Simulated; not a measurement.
{"step": "Ni(acac)2* → Ni(CH3C(O)CHC(CH2)O)(acac)* + H*", "covered_by": "Ni*, 12 in the cell, or 7.8 a nm²", "abbreviations": {"acac": "acetylacetonate, C5H7O2"}, "face": "NiSi(111)", "about": "Part of a network of reactions for the thermal atomic layer deposition of NiSi on itself. The slab was cut from the crystal at rev-vdW-DF2's lattice (a = 5.156, b = 3.364, c = 5.600 Å), and is 8.2 Å thick, with its lowest 57% of atoms held and Ni and Si outermost. In rev-vdW-DF2 it had the lowest surface energy, by only 1 to 3%, of 39 endings of 9 low-index faces that aren't polar, each in its smallest cell, at chemical potentials midway between those of the film's equilibria with its two neighbouring solids. In rev-vdW-DF2's tests of this slab with Cl, CO and an adatom, a finer k-mesh than the energies' moved an energy of adsorption by up to 0.01 eV (0.8%), a wider cell (where the site was the same) by 0.009 eV (0.7%), and more held layers by 0.03 eV (2.3%), where the percentages are of those energies' mean size.", "method": "Plane-wave PAW DFT in our DFT code. rev-vdW-DF2 made the structures and vibrations, from starts that learned potentials proposed, and r²SCAN+rVV10, optB88-vdW and RPBE are single points on those structures. optB88-vdW is close kin to rev-vdW-DF2, so their agreement shows little. RPBE has no dispersion, so it binds large fragments too weakly, to the slab and to each other. A star marks what is adsorbed. Energies are electronic, with no zero-point energy unless they say so. PET-MAD ran with D3 dispersion. The slab is Ni56Si64, with its lowest 68 atoms held, in a cell of 1.54 nm² by 25 Å, with a dipole correction. Its k-mesh is 2×2 shifted for structures and 3×3 shifted for energies, which are extrapolated from a Gaussian smearing of 0.2 eV. Each energy had a search for lower electronic states. rev-vdW-DF2's also tested for a magnet, and the other methods have spin only where it found one. But r²SCAN+rVV10, which favours magnets, was tried with spin on this layer in any case. In a bond or a structure the slab's atoms are marked (s) and the layer's (l), and z is from the slab's highest atom under the layer alone. Atoms count as bonded within 1.22 times the sum of their covalent radii plus 0.1 Å, and hollows of different stacking aren't told apart. Wavenumbers are with the slab held still, so by the reduced mass the stretch of a bond to one of its atoms is too low, by up to about half where that atom is much the lighter. The layer is held still too, so the stretch of a heavy atom's bond to one of its light atoms can be several times too low. The layer serves as the surface. Its atoms stay near their places in the lowest arrangement found in which all touch the slab, and none of the slab's moves by over about 1.8 Å. Each energy is taken against that layer alone. Whatever the equation names is added to the whole layer. Whether such a layer would form, or last at a process's temperature, isn't tested here. Each reactant and product is at its lowest found, in a cell of its own with the whole layer.", "the_layer_alone_in_rev-vdW-DF2": {"copies_by_their_bonds": {"Ni to 4 Ni and 4 Si": 4, "Ni to 1 Ni and 4 Si": 4, "Ni to 2 Ni and 3 Si": 4}, "contacts_of_bonding_length_between_copies": {"Ni–Ni": 12}, "it_rebuilds_the_face": "It moves atoms of the slab by up to about 1.1 Å."}, "search": "The learned potential PET-MAD began 18 scans and 40 guesses with the bonds half made, and refined the lowest. DFT tried 3 of its lowest paths, and a lower one may exist. Moves between sites are taken to be faster than the step.", "known_errors": ["Against 15 barriers of small molecules on Ru, Rh, Ir and NiAl, derived from measurements (three are those of functionals that match molecular beams, one of them RPBE), the mean absolute error was 0.41 eV (46% of the mean size) in rev-vdW-DF2, 0.50 (55%) in r²SCAN+rVV10, 0.35 (39%) in optB88-vdW and 0.16 (18%) in RPBE. On average rev-vdW-DF2 put the 7 from the gas 0.56 eV (77%) too low, the 5 splittings on the surface 0.29 eV (31%) too low and the 3 recombinations 0.28 eV (22%) too high. In rev-vdW-DF2, 29 differences between them of over 0.2 eV (0.87 on average) were 58% off, and 86% had the right sign. So rev-vdW-DF2 missed our pass mark (0.2 eV and 25%, with differences under 50% off and 85% right in sign). RPBE met it. Trends between faces are barely tested. No measured case had a halogen, a precursor or a large ligand, or was on Mo or a silicide.", "In all 26 whole reactions that were checked against tabulated enthalpies (of metal halides, carbonyls and RuO₄), all four methods put the way from the gaseous precursor to the film too far uphill, by a mean 1.6 to 1.9 eV a molecule (47% to 57% of the mean size). Their spread doesn't show this error, and how it's shared among the steps is unknown.", "That check is of clean faces. Among spectators only two values were checked, water's binding among O on Ru and CO's barrier to burning among O on Rh (with 0.44 of a layer, against the measured 0.5), and the mean absolute error was 0.18 eV (20% of the mean size) in rev-vdW-DF2, 0.33 (37%) in r²SCAN+rVV10, 0.18 (21%) in optB88-vdW and 0.27 (30%) in RPBE. These are too few for a pass.", "A lower arrangement may exist. A fragment that is no step's reactant has seldom had such a start.", "Of 161 random states and tops on covered faces, a search twice as long from another seed found one lower by over 0.1 eV for 29 (18%), by 1.12 eV at most, and only a higher one for 25. It found one for 1 of the 2 that had none.", "In 14 random cases with no spin in the narrower cells, VASP's r²SCAN+rVV10 gave the saddles' heights over their two ends within 0.008 eV of this program's on average (1.0% of their mean size), and 0.04 eV at worst."], "outcome": "The top is a saddle that was converged on DFT's forces, with a negative curvature along its mode. DFT relaxations from its two sides gave the structures before and after it. Those could stop at 0.05 eV/Å, so either may be a shelf and no true minimum.", "top_above_the_reactants_eV": {"covered": {"rev-vdW-DF2": 1.01, "r²SCAN+rVV10": 1.03, "optB88-vdW": 1.08, "RPBE": 1.22, "range": "0.21 eV, 19% of their mean size (0.07 eV without RPBE)"}, "clean": {"rev-vdW-DF2": 0.47, "r²SCAN+rVV10": 0.49, "optB88-vdW": 0.64, "RPBE": 0.74}}, "top_above_the_free_molecule_eV": {"covered": {"rev-vdW-DF2": -1.88, "r²SCAN+rVV10": -2.33, "optB88-vdW": -1.91, "RPBE": 0.97, "range": "3.30 eV, 186% of their mean size (0.45 eV without RPBE)", "signs": "differ, but only by RPBE's"}, "clean": {"rev-vdW-DF2": -2.0, "r²SCAN+rVV10": -2.37, "optB88-vdW": -2.01, "RPBE": 0.74}}, "rise_of_the_top_from_the_clean_face_eV": {"rev-vdW-DF2": 0.12, "r²SCAN+rVV10": 0.04, "optB88-vdW": 0.1, "RPBE": 0.23, "range": "0.19 eV, 155% of their mean size (0.08 eV without RPBE)", "signs": "agree"}, "rates": {"about": "By transition-state theory, at kT/h over the highest in free energy of the top and the two sides, with no tunnelling, diffusion or count of equivalent paths. Where two fragments meet, a constant is per site, and is to be multiplied by both coverages. The adsorbate's atoms vibrate harmonically on a rigid slab, with imaginary modes and those under 50 cm⁻¹ raised to that, which understates the entropy of what is loosely bound. They leave out the layer's own vibrations and the entropy of its arrangements. The products apart have no energy here, so no rise to them is counted.", "°C": [200, 300, 400], "forward": {"rev-vdW-DF2_zero_point_change_to_the_top_eV": -0.16, "rev-vdW-DF2_prefactor_over_the_top_at_300_°C_per_s": "2.1e+12", "log10_rate_constant_per_s": {"rev-vdW-DF2": [3.2, 4.9, 6.0], "r²SCAN+rVV10": [3.0, 4.6, 5.8], "optB88-vdW": [2.5, 4.3, 5.5], "RPBE": [1.0, 3.0, 4.4], "range": [2.2, 1.9, 1.6], "range_without_RPBE": [0.7, 0.6, 0.5]}}, "from_the_gas": {"about": "Of an ideal gas that is trapped at every collision, and then either leaves or takes this step, on 15 sites a nm².", "collisions_per_site_and_s_at_10_Pa": [5000.0, 4600.0, 4200.0], "log10_chance_per_collision": {"rev-vdW-DF2": [0.0, 0.0, 0.0], "r²SCAN+rVV10": [0.0, 0.0, 0.0], "optB88-vdW": [0.0, 0.0, 0.0], "RPBE": [-16.6, -15.0, -13.8], "range": [16.6, 15.0, 13.8], "range_without_RPBE": [0.0, 0.0, 0.0]}}}, "in_rev-vdW-DF2": {"apart": {"Ni(acac)2*": "Ni to 1 Ni and 1 Si; C to 1 Ni (×3); O to 1 Ni"}, "along_the_path": {"before": {"eV_against_the_top_on_the_structures_mesh": -1.01, "parting_C16–H19_Å": 1.11, "bonded": "Ni to 1 Ni and 1 Si; C to 1 Ni (×3); O to 1 Ni"}, "top": {"eV_against_the_top_on_the_structures_mesh": 0.0, "parting_C16–H19_Å": 1.6, "bonded": "Ni to 1 Si; C to 1 Ni (×3); H to 1 Ni; O to 1 Ni"}, "after": {"eV_against_the_top_on_the_structures_mesh": -0.62, "parting_C16–H19_Å": 2.54, "bonded": "Ni to 1 Si; C to 1 Ni (×4); H to 2 Ni; O to 1 Ni"}}, "at_the_top": {"bonds_to_the_slab_Å": {"Ni1–Si(s)": [2.58], "C8–Ni(l)": [2.09], "H19–Ni(l)": [1.55], "C22–Ni(l)": [2.13], "C24–Ni(l)": [2.03], "O29–Ni(l)": [2.0]}, "own_bonds_Å": {"C2–C6": 1.5, "Ni1–O7": 1.87, "C6–O7": 1.28, "C6–C8": 1.43, "C8–C10": 1.43, "C10–C11": 1.5, "Ni1–O15": 1.87, "C10–O15": 1.28, "C16–C20": 1.46, "Ni1–O21": 1.88, "C20–O21": 1.29, "C20–C22": 1.45, "C22–C24": 1.43, "C24–C25": 1.51, "Ni1–O29": 1.87, "C24–O29": 1.37}, "bader_charge_e": -0.5, "bader_charges_e": {"Ni1": 0.98, "C2": 0.01, "C6": 0.76, "O7": -1.06, "C8": -0.13, "C10": 0.73, "C11": 0.02, "O15": -1.06, "C16": -0.13, "C20": 0.73, "O21": -1.07, "C22": -0.11, "C24": 0.46, "C25": 0.04, "O29": -1.02}, "work_function_eV": {"the_layer_alone": 4.9, "with_it": 4.0}, "wavenumbers_cm-1": "1065i 47 68 78 90 98 101 106 125 130 146 153 190 197 207 216 236 242 264 272 289 300 336 343 362 385 421 428 455 495 507 524 569 594 640 648 675 719 746 805 817 855 915 916 920 982 994 997 999 1000 1011 1020 1067 1109 1156 1186 1244 1267 1333 1343 1349 1369 1380 1392 1398 1407 1408 1415 1416 1435 1440 1446 1469 1709 2902 2915 2939 2973 2989 2995 2999 3027 3030 3043 3073 3075 3078", "structure_Å": "Ni1 0.00 0.00 2.29; C2 4.10 -0.04 2.92; H3 4.25 -0.97 2.34; H4 4.87 0.70 2.64; H5 4.22 -0.29 3.98; C6 2.72 0.49 2.68; O7 1.78 -0.39 2.69; C8 2.51 1.89 2.52; H9 3.37 2.53 2.71; C10 1.22 2.48 2.68; C11 1.08 3.95 2.94; H12 0.82 4.10 4.01; H13 0.25 4.36 2.34; H14 2.00 4.50 2.71; O15 0.13 1.81 2.73; C16 -1.13 -3.99 2.31; H17 -1.93 -4.43 2.92; H18 -0.14 -4.27 2.68; H19 -1.60 -5.20 1.37; C20 -1.28 -2.55 2.17; O21 -0.20 -1.85 2.04; C22 -2.59 -1.92 2.25; H23 -3.39 -2.56 2.62; C24 -2.82 -0.51 2.29; C25 -4.01 0.07 3.02; H26 -4.32 1.02 2.56; H27 -4.86 -0.63 3.02; H28 -3.71 0.28 4.07; O29 -1.82 0.40 2.13; Si(s) 0.81 0.47 -0.11; Ni(l) 2.40 2.03 0.44; Ni(l) -0.53 -5.02 0.26; Ni(l) -3.39 -1.12 0.43; Ni(l) -1.66 0.85 0.19"}}, "notes": ["Ni(acac)2* is taken as it lands from the gas, with no full bond from its Ni to the slab. A form with one may be much lower, and may be the one in which it lands on another face.", "The two faces' tops are bound in unlike ways, so their difference includes a change of path."], "run_times": ["a search for a fragment's layers with the learned potential PET-MAD (157 atoms): 8,563 s on 16 vCPUs (AMD EPYC).", "anneals by molecular dynamics, and relaxations with a learned potential, and not DFT (132 atoms): 110 s on one shared H100.", "relaxations with a learned potential, and not DFT (132 atoms): 2 s on one shared H100.", "rev-vdW-DF2 relaxation of a slab in our DFT code, 4 runs (132 atoms): 207 to 671 s each on 16 vCPUs (AMD EPYC, Intel Xeon).", "rev-vdW-DF2 single point on a slab in our DFT code, with a search for lower electronic states, 3 runs (132 to 161 atoms): 45 to 1,111 s each on 16 vCPUs (AMD EPYC, Intel Xeon).", "a search for a fragment's poses with the learned potential PET-MAD (161 atoms): 3,910 s on 16 vCPUs (Intel Xeon).", "a search for a step's saddles with the learned potential PET-MAD (161 atoms): 2,692 s on 16 vCPUs (Intel Xeon).", "rev-vdW-DF2 search for a saddle and its ends in our DFT code, with the learned potential PET-MAD choosing the steps (161 atoms): 2,973 s on 16 vCPUs (Intel Xeon).", "r²SCAN+rVV10 single point on a slab in our DFT code, with a search for lower electronic states, 2 runs (132 to 161 atoms): 319 to 379 s each on 16 vCPUs (AMD EPYC, Intel Xeon).", "optB88-vdW single point on a slab in our DFT code, with a search for lower electronic states, 2 runs (132 to 161 atoms): 92 to 162 s each on 16 vCPUs (AMD EPYC, Intel Xeon).", "RPBE single point on a slab in our DFT code, with a search for lower electronic states, 2 runs (132 to 161 atoms): 78 to 145 s each on 16 vCPUs (AMD EPYC, Intel Xeon).", "r²SCAN+rVV10 single point on a slab in our DFT code, with a search for lower electronic states, 2 runs (132 to 161 atoms): 457 to 714 s each on 32 vCPUs (AMD EPYC).", "rev-vdW-DF2 force constants of an adsorbate by finite differences in our DFT code, 5 runs (161 atoms): 1,190 to 2,488 s each on 16 vCPUs (Intel Xeon)."]}